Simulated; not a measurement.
{"formula": "LaNi2P4", "space_group": "I4/mmm", "property": "electric field gradients and quadrupole couplings", "method": {"name": "r²SCAN", "program": "our DFT code", "known_error": "In our tests on 74 crystals, 83 quadrupole couplings of various elements lay typically 10% from the measured ones, and within 25% four times in five, though small ones can be far off."}, "notes": ["The gradients are for atoms at rest. Vzz is the tensor's principal value of largest size. A coupling is the size of eQVzz/h, for the isotope's tabulated quadrupole moment Q (Stone, IAEA, INDC(NDS)-0833, 2021).", "The gradient at Ni is less sure than the known error says. In our repeats of gradients over 0.3 × 10²¹ V/m² that passed our other checks, our DFT code's and VASP's sizes differed by over a quarter at 17 of 48 sites of Ni and 12 of 44 of Ir, against 4% of all others."], "caution": "Some of these results are doubtful; see the notes after them.", "structure": {"cell": {"a": 6.553, "c": 5.428}, "sites": [["La", "2a", 0, 0, 0], ["Ni", "4d", 0, 0.5, 0.25], ["P", "8j", 0.2616, 0.5, 0]], "relaxed_in": "r²SCAN", "starting_structure": "a calculated one from the Alexandria database"}, "values": {"sites": {"La": {"Vzz_1e21_V_per_m2": -13.6, "asymmetry": 0.0, "Vzz_axis": "along c", "isotope": "139La", "quadrupole_coupling_size_MHz": 67.7, "highest_NQR_line_MHz": 14.5}, "Ni": {"Vzz_1e21_V_per_m2": -1.63, "asymmetry": 0.0, "isotope": "61Ni", "quadrupole_coupling_size_MHz": 6.39, "highest_NQR_line_MHz": 3.19}, "P": {"Vzz_1e21_V_per_m2": 7.79, "asymmetry": 0.61}}}, "ground_state": {"method": "r²SCAN", "program": "our DFT code", "energy_above_hull_meV_per_atom": 45, "magnetic_order": "none"}, "notes_on_the_results": {"notes": ["At Ni and P, a coarser mesh of k-points may change the gradient by up to a quarter, or by 0.04 × 10²¹ V/m² where it is small."]}, "run_times": {"this_property": ["Our DFT code, r²SCAN single point with electric field gradients (7 atoms, 15×15×15 k-mesh): 10 s on 16 vCPUs (AMD EPYC).", "Our DFT code, r²SCAN single point with electric field gradients (7 atoms, 12×12×12 k-mesh): 18 s on 4 vCPUs (AMD EPYC).", "Together these used 3.9 vCPU-minutes."]}}